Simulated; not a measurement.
{"formula": "Zn2HfO4", "space_group": "C2/m", "property": "quasiparticle band gap", "method": {"name": "G₀W₀ from r²SCAN with the DFT code's correction for the incomplete basis and the self-energy's off-diagonal terms, without phonons or spin–orbit coupling, but for the values that name the coupling", "program": "The DFT code, with the basis correction and the off-diagonal terms from", "known_error": "In our tests on 8 compounds of Zn, G₀W₀ from r²SCAN with the basis correction and the self-energy's diagonal alone missed 4 measured band gaps by 0.3 eV on average (by 11% in the median) and by 0.6 at worst, and was too wide in 3 and too narrow in 1. It lay from 0.13 eV below to 1.20 eV above the 4 measured optical gaps, which excitons can lower, and differed from them by 18% in the median. Spin–orbit coupling was included in those tests. This record also has the off-diagonal terms, which usually narrow the gaps of Zn's oxides. With them and with spin–orbit coupling, in 3 compounds of Zn, G₀W₀ from r²SCAN missed 3 measured band gaps by 0.2 eV on average (by 9% in the median) and by 0.3 at worst, and was too wide in 2 and too narrow in 1."}, "notes": ["For the gap with spin–orbit coupling, each band edge is moved as the coupling moves it in r²SCAN.", "Excitons absorb light below this gap: by some tens of meV in a covalent semiconductor, by up to several tenths of an eV in an oxide, and by 1 to 4 eV where molecular ions or separate groups, such as NO₂⁻ or VO₄³⁻, hold them."], "structure": {"cell": {"a": 11.036, "b": 3.248, "c": 5.208, "beta": 107.43}, "sites": [["Zn", "4i", 0.3345, 0, 0.4068], ["Hf", "2a", 0, 0, 0], ["O", "4i", 0.1448, 0, 0.3671], ["O", "4i", 0.4151, 0, 0.1344]], "relaxed_in": "r²SCAN", "starting_structure": "a calculated one from the Alexandria database"}, "values": {"band_gap_eV": 5.26, "gap_type": "direct", "valence_top_at": "Γ", "conduction_bottom_at": "Γ", "least_direct_gap_eV": 5.26, "numerical_error_eV": 0.25, "quasiparticle_weight_at_valence_top": 0.78, "quasiparticle_weight_at_conduction_bottom": 0.84, "gap_between_the_same_states_in_r²SCAN_eV": 3.32, "gap_between_the_same_states_with_bare_exchange_eV": 13.3, "band_gap_with_spin_orbit_eV": 5.25, "least_direct_gap_with_spin_orbit_eV": 5.25}, "ground_state": {"method": "r²SCAN", "program": "dft", "energy_above_hull_meV_per_atom": 68, "band_gap_eV": 3.32, "band_gap_with_spin_orbit_eV": 3.32, "magnetic_order": "none"}, "notes_on_the_results": {"notes": ["On 80 k-points, with the screening and the empty bands cut off at 100 eV, G₀W₀'s gap is an unconverged 4.72 eV between the two states that form the edges with the basis correction, but before the bands mix. Extrapolating the mesh, from 48 and 80 points, changes that by +0.01 eV. The DFT code's own correction for the incomplete basis, taken from two further runs on that finer mesh, one without it and one with it and with the program's own choice of bands and screening cutoff, changes it by +0.63 eV. The self-energy's off-diagonal terms, which let the bands mix, are from one more run on that mesh, and change the gap by −0.11 eV. The numerical error is about ±0.25 eV, mostly from the basis. The basis's share of that error isn't measured for this crystal, but is taken as 40% of the correction, and at least 0.25 eV. That of the mixing isn't estimated, and is left out.", "Where r²SCAN mixes Zn's filled 3d levels into the valence top, the off-diagonal terms can undo part of that and raise the top, though no second code has checked by how much.", "The weights Z, the gaps between the same states and any remark on the bands' order are for the states before they mix.", "The compact d levels of Zn converge very slowly with the basis in GW, so where they form a band edge, the gap rests on the DFT code's correction for that basis, and may be off by a few tenths of an eV. Its accuracy isn't established for Zn, where the error may be larger.", "Spin–orbit coupling changes r²SCAN's gap by under 0.02 eV.", "The quasiparticle equation is linearised, but for the off-diagonal terms' effect, which is the difference between its roots with and without them. The weights Z are from the runs without the basis correction.", "The DFT code gives the quasiparticle levels and their correction for the basis, and our own scripts extrapolate them in k-points and interpolate them onto a denser mesh of k-points."]}, "run_times": {"this_property": ["G₀W₀@r²SCAN quasiparticle energies with their ground state (7 atoms, 48 k-points, 239 bands, 100 eV screening cutoff): 18 s on 4 vCPUs (AMD EPYC).", "G₀W₀@r²SCAN quasiparticle energies with their ground state (7 atoms, 80 k-points, 239 bands, 100 eV screening cutoff): 12 s on 16 vCPUs (AMD EPYC).", "r²SCAN single point with band energies (7 atoms, 120 k-points, bands at 36 k-points): 7 s on 4 vCPUs (Intel Xeon 6975P-C).", "G₀W₀@r²SCAN quasiparticle energies without the basis correction, with their ground state (7 atoms, 80 k-points, 239 bands, 100 eV screening cutoff): 3.0 min on 4 vCPUs (Intel Xeon).", "G₀W₀@r²SCAN quasiparticle energies with the basis correction, with their ground state (7 atoms, 80 k-points, 182 bands, 100 eV screening cutoff): 3.2 min on 4 vCPUs (Intel Xeon).", "G₀W₀@r²SCAN quasiparticle energies with the basis correction and off-diagonal terms, with their ground state (7 atoms, 80 k-points, 182 bands, 100 eV screening cutoff): 74 s on 4 vCPUs (Intel Xeon).", "r²SCAN+SOC single point with band energies (7 atoms, 120 k-points, with a search for the band edges over many further k-points): 30 s on 4 vCPUs (Intel Xeon Platinum 8488C).", "Together these used 36 vCPU-minutes."]}}